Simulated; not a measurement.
{"material": "Pt(001) on TiAl-ended Ti₃AlN(001) (antiperovskite structure)", "family": "metal films on ceramics with which they would react", "design": {"metal": "Pt(001)", "substrate": "Ti3AlN(001):TiAl"}, "interface": "Pt(001) on TiAl-ended Ti₃AlN(001) (antiperovskite structure)", "metal_structure": "fcc", "model": "A clean film on a clean face, at 0 K. It is strained to a common cell with at least six of its atoms to a layer, and never to a smaller one or a multiple of that, even where the two lattices match, so it usually meets the face at many different sites. The work of adhesion is the work to part them, or twice the metal's surface energy if that is less. The contact angle follows from it by the Young–Dupré equation.", "method": "r²SCAN+rVV10 with PAW at 450 eV, in the DFT code. The learned potential PET-MAD searched for the face's reconstruction and the film's placing, and DFT relaxed the lowest that it found, with the ceramic's lower half held and the film's outer layers rigid. There is no dipole correction. Each material's crystal and surface energy, and an insulator's band edges, were calculated once beforehand, and aren't among this design's timed runs.", "check_against_measurements": {"summary": "This method failed its check. On 45 pairs that would react, changes in the work of adhesion were 1.3 J/m² from those of liquid drops, mostly read at second hand, where 0.45 was allowed and predicting none gives 0.94. Under half of the large changes had the right sign. The drops' works were divided by 0.78, for temperature. A real drop lies on the products of its reaction, while this film lies on the unreacted crystal. The angle was not scored, and the height and any barrier are unchecked.", "properties": {}}, "warnings": ["This face's ending names its highest atoms, or an ionic crystal's highest cation, which needn't make up its whole outer plane."], "work_of_adhesion_J_per_m2": 5.0, "work_to_part_J_per_m2": 5.28, "work_to_part_before_sides_relax_J_per_m2": 5.73, "work_to_part_by_PET_MAD_J_per_m2": 4.7, "given_back_as_sides_relax_J_per_m2": {"film": 0.17, "ceramic": 0.28}, "contact_angle_degrees": 0, "metal_surface_energy_J_per_m2": 2.5, "ceramic_surface_energy_mean_of_both_faces_J_per_m2": 2.02, "first_layer_above_highest_ceramic_atom_angstrom": 1.79, "first_layer_to_nearest_ceramic_atom": {"Pt–Ti": {"least_angstrom": 2.43, "mean_angstrom": 2.69, "film_atoms": 9, "film_atoms_near_the_least": 4, "near_means_within_angstrom": 0.35}, "Pt–Al": {"least_angstrom": 2.38, "mean_angstrom": 2.55, "film_atoms": 9, "film_atoms_near_the_least": 9, "near_means_within_angstrom": 0.35}, "Pt–N": {"least_angstrom": 4.33, "mean_angstrom": 4.52, "film_atoms": 9, "film_atoms_near_the_least": 8, "near_means_within_angstrom": 0.35}}, "in_the_top_angstrom_of_a_cell_of_the_bare_face": "1 Ti and 1 Al", "area_angstrom2": 67.4, "film_principal_strains": [-0.0142, -0.0142], "angle_as_laid_between_film_shortest_in_plane_bond_and_face_shortest_repeat_degrees": 0.0, "k_mesh": [3, 3, 1], "crystals": ["Ti₃AlN is indexed in Pm-3m, with a = 4.105 Å, as DFT relaxed it. It started from the Materials Project's entry mp-10675, which PET-MAD relaxed first."], "structure_relaxed_by_PET_MAD": {"cell_angstrom": [[8.209, 0.0, 0.0], [0.0, 8.209, 0.0], [0.0, 0.0, 25.476]], "elements": ["Ti", "Ti", "Ti", "Ti", "Al", "Al", "Al", "Al", "Ti", "Ti", "Ti", "Ti", "Ti", "Ti", "Ti", "Ti", "N", "N", "N", "N", "Ti", "Ti", "Ti", "Ti", "Al", "Al", "Al", "Al", "Ti", "Ti", "Ti", "Ti", "Ti", "Ti", "Ti", "Ti", "N", "N", "N", "N", "Pt", "Pt", "Pt", "Pt", "Pt", "Pt", "Pt", "Pt", "Pt", "Pt", "Pt", "Pt", "Pt", "Pt", "Pt", "Pt", "Pt", "Pt", "Pt", "Pt", "Pt", "Pt", "Pt", "Pt", "Pt", "Pt", "Pt", "Pt", "Pt", "Pt", "Pt", "Pt", "Pt", "Pt", "Pt", "Pt"], "positions_angstrom": [[2.382, 6.486, 11.981], [2.376, 1.726, 11.978], [5.833, 6.48, 11.979], [5.835, 1.728, 11.977], [-0.001, 8.208, 11.815], [-0.007, 4.088, 12.183], [4.108, 8.21, 11.135], [4.102, 4.1, 11.815], [1.928, -0.001, 9.668], [1.99, 4.104, 9.864], [6.285, -0.0, 9.668], [6.221, 4.105, 9.865], [-0.003, 6.102, 9.861], [-0.002, 2.102, 9.863], [4.1, 6.025, 9.67], [4.102, 2.182, 9.67], [2.034, 6.139, 9.844], [2.036, 2.069, 9.84], [6.172, 6.14, 9.84], [6.174, 2.07, 9.838], [2.052, 6.157, 7.698], [2.052, 2.052, 7.698], [6.157, 6.157, 7.698], [6.157, 2.052, 7.698], [0.0, 0.0, 7.698], [0.0, 4.105, 7.698], [4.105, 0.0, 7.698], [4.105, 4.105, 7.698], [2.052, 0.0, 5.819], [2.052, 4.105, 5.819], [6.157, 0.0, 5.819], [6.157, 4.105, 5.819], [0.0, 6.157, 5.82], [0.0, 2.052, 5.82], [4.105, 6.157, 5.82], [4.105, 2.052, 5.82], [2.053, 6.158, 5.5], [2.053, 2.053, 5.5], [6.158, 6.158, 5.5], [6.158, 2.053, 5.5], [4.104, 5.473, 13.87], [4.105, 2.721, 13.869], [4.104, 8.203, 13.561], [1.343, 5.437, 13.934], [1.343, 2.75, 13.945], [1.375, 8.202, 13.87], [6.864, 5.439, 13.939], [6.865, 2.75, 13.948], [6.833, 8.202, 13.87], [5.453, 6.85, 15.948], [5.467, 4.095, 15.994], [5.452, 1.338, 15.949], [2.754, 6.85, 15.945], [2.74, 4.096, 15.992], [2.755, 1.339, 15.947], [-0.0, 6.836, 15.991], [0.0, 4.096, 16.077], [-0.001, 1.353, 15.996], [4.106, 5.461, 18.013], [4.106, 2.725, 18.013], [4.106, 8.198, 18.013], [1.37, 5.461, 18.013], [1.37, 2.725, 18.013], [1.37, 8.198, 18.013], [6.843, 5.461, 18.013], [6.843, 2.725, 18.013], [6.843, 8.198, 18.013], [5.475, 6.83, 19.976], [5.475, 4.093, 19.976], [5.475, 1.357, 19.976], [2.738, 6.83, 19.976], [2.738, 4.093, 19.976], [2.738, 1.357, 19.976], [0.002, 6.83, 19.976], [0.002, 4.093, 19.976], [0.002, 1.357, 19.976]]}, "structure_relaxed_by_DFT": {"cell_angstrom": [[8.209, 0.0, 0.0], [0.0, 8.209, 0.0], [0.0, 0.0, 25.476]], "elements": ["Ti", "Ti", "Ti", "Ti", "Al", "Al", "Al", "Al", "Ti", "Ti", "Ti", "Ti", "Ti", "Ti", "Ti", "Ti", "N", "N", "N", "N", "Ti", "Ti", "Ti", "Ti", "Al", "Al", "Al", "Al", "Ti", "Ti", "Ti", "Ti", "Ti", "Ti", "Ti", "Ti", "N", "N", "N", "N", "Pt", "Pt", "Pt", "Pt", "Pt", "Pt", "Pt", "Pt", "Pt", "Pt", "Pt", "Pt", "Pt", "Pt", "Pt", "Pt", "Pt", "Pt", "Pt", "Pt", "Pt", "Pt", "Pt", "Pt", "Pt", "Pt", "Pt", "Pt", "Pt", "Pt", "Pt", "Pt", "Pt", "Pt", "Pt", "Pt"], "positions_angstrom": [[2.235, 6.339, 11.936], [2.226, 1.875, 11.929], [5.978, 6.333, 11.93], [5.986, 1.881, 11.924], [-0.002, 8.21, 11.786], [0.0, 4.104, 12.13], [4.108, 8.215, 11.439], [4.104, 4.103, 11.787], [2.021, -0.0, 9.691], [2.05, 4.105, 9.875], [6.19, -0.0, 9.69], [6.159, 4.106, 9.872], [0.001, 6.139, 9.881], [0.001, 2.073, 9.881], [4.105, 6.132, 9.688], [4.105, 2.08, 9.686], [2.037, 6.143, 9.798], [2.038, 2.066, 9.795], [6.173, 6.144, 9.796], [6.172, 2.066, 9.793], [2.052, 6.157, 7.698], [2.052, 2.052, 7.698], [6.157, 6.157, 7.698], [6.157, 2.052, 7.698], [0.0, 0.0, 7.698], [0.0, 4.105, 7.698], [4.105, 0.0, 7.698], [4.105, 4.105, 7.698], [2.052, 0.0, 5.819], [2.052, 4.105, 5.819], [6.157, 0.0, 5.819], [6.157, 4.105, 5.819], [0.0, 6.157, 5.82], [0.0, 2.052, 5.82], [4.105, 6.157, 5.82], [4.105, 2.052, 5.82], [2.053, 6.158, 5.5], [2.053, 2.053, 5.5], [6.158, 6.158, 5.5], [6.158, 2.053, 5.5], [4.102, 5.473, 13.844], [4.102, 2.722, 13.839], [4.096, 8.2, 13.82], [1.337, 5.441, 14.015], [1.336, 2.761, 14.016], [1.369, 8.206, 13.843], [6.867, 5.441, 14.015], [6.867, 2.761, 14.016], [6.828, 8.206, 13.839], [5.455, 6.852, 15.972], [5.446, 4.1, 16.005], [5.454, 1.349, 15.971], [2.748, 6.852, 15.973], [2.757, 4.1, 16.005], [2.748, 1.35, 15.972], [-0.004, 6.861, 16.005], [-0.003, 4.101, 16.111], [-0.004, 1.341, 16.005], [4.101, 5.469, 18.01], [4.101, 2.733, 18.01], [4.101, 8.206, 18.01], [1.365, 5.469, 18.01], [1.365, 2.733, 18.01], [1.365, 8.206, 18.01], [6.838, 5.469, 18.01], [6.838, 2.733, 18.01], [6.838, 8.206, 18.01], [5.47, 6.837, 19.973], [5.47, 4.101, 19.973], [5.47, 1.364, 19.973], [2.733, 6.837, 19.973], [2.733, 4.101, 19.973], [2.733, 1.364, 19.973], [-0.004, 6.837, 19.973], [-0.004, 4.101, 19.973], [-0.004, 1.364, 19.973]]}, "work_of_adhesion_is_capped": "The calculated work to part is larger than the metal's own work of cohesion, so the work of adhesion is the latter. The work to part is the interface's, and a margin of under about 0.1 J/m² doesn't settle which would break first.", "notes_on_the_results": {"warnings": ["The ceramic's top, from which the height is taken, is at its highest Al, and 0.36 Å above the bare face's. Of the atoms in its outer 1 Å, 1 of 4 Al has risen by 0.38 Å, 4 of 4 Ti have risen by 0.15 to 0.17 Å and 1 of 4 Al has sunk by 0.31 Å. The rest have kept their heights within 0.1 Å.", "The ceramic itself would cleave for less than the work of adhesion, at 4.04 J/m².", "By PET-MAD's energies of known phases, these two would react, by 0.68 eV an atom. This is their contact before any new phase has grown."]}, "run_times": ["search of a film's placings with PET-MAD (76 atoms): 36 s on 16 vCPUs (AMD EPYC).", "r²SCAN+rVV10 relaxation of a slab, 5 runs (36 to 76 atoms): 32 to 560 s each on 16 vCPUs (AMD EPYC, Intel Xeon)."]}